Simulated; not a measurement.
{"formula": "K2PdSe10", "space_group": "Pbam", "property": "cell", "units": {"volume": "Å³ per atom", "a": "Å", "b": "Å", "c": "Å"}, "notes": ["A calculated cell leaves out zero-point and thermal expansion, unless its method names them.", "The starting structure is a measured one from the Crystallography Open Database, with 52 atoms in the primitive cell.", "A method without structure_from relaxed the crystal itself. Its time sums all of its runs on this crystal, with any search of magnetic orders. A method with structure_from starts from that ground state, whose runs its time leaves out, and so does one with relaxed_again_from, which then relaxes the crystal by its own method. Runs on elements and free atoms, which many crystals share, are mostly left out too. Machines differ, so like runs' times can differ severalfold. K-points are counted before symmetry."], "caution": "Some of these results are doubtful; see the notes after them.", "calculated": {"the local density approximation": [{"method": "LDA", "program": "our DFT code", "values": {"volume": 26.34, "a": 8.025, "b": 15.941, "c": 10.706}, "vCPU_hours": 1.1, "longest_run": "Our DFT code, LDA relaxation (52 atoms, 18 k-points, 10 steps): 86 s on 16 vCPUs (Intel Xeon)"}], "GGAs": [{"method": "AM05", "program": "VASP 6.6.1", "values": {"volume": 30.43, "a": 8.461, "b": 16.605, "c": 11.264}}, {"method": "BLYP", "program": "our DFT code", "caution": "Some of these results are doubtful; see the notes after them.", "values": {"volume": 40.78, "a": 10.323, "b": 17.399, "c": 11.806}, "vCPU_hours": 2.8, "longest_run": "Our DFT code, BLYP relaxation (52 atoms, 12 k-points, 20 steps): 2.9 min on 16 vCPUs (Intel Xeon)"}, {"method": "PBE", "program": "VASP 6.6.1", "values": {"volume": 31.8, "a": 8.584, "b": 16.843, "c": 11.436}}, {"method": "PBE", "program": "our DFT code", "values": {"volume": 31.91, "a": 8.61, "b": 16.847, "c": 11.439}, "vCPU_hours": 1.7, "longest_run": "Our DFT code, PBE relaxation (52 atoms, 12 k-points, 11 steps): 87 s on 16 vCPUs (AMD EPYC)"}, {"method": "PBEsol", "program": "our DFT code", "values": {"volume": 28.17, "a": 8.187, "b": 16.221, "c": 11.03}, "vCPU_hours": 1.6, "longest_run": "Our DFT code, PBEsol single point with band energies (52 atoms, 16 k-points, bands at 36 k-points): 54 s on 16 vCPUs (AMD EPYC)"}, {"method": "PBEsol", "program": "VASP 6.6.1", "values": {"volume": 28.16, "a": 8.193, "b": 16.223, "c": 11.017}}, {"method": "revPBE", "program": "our DFT code", "caution": "Some of these results are doubtful; see the notes after them.", "values": {"volume": 41.38, "a": 10.032, "b": 18.42, "c": 11.644}, "vCPU_hours": 1.8, "longest_run": "Our DFT code, revPBE relaxation (52 atoms, 12 k-points, 15 steps): 99 s on 16 vCPUs (AMD EPYC)"}, {"method": "RPBE", "program": "our DFT code", "caution": "Some of these results are doubtful; see the notes after them.", "values": {"volume": 40.3, "a": 9.734, "b": 18.388, "c": 11.707}, "vCPU_hours": 1.9, "longest_run": "Our DFT code, RPBE relaxation (52 atoms, 12 k-points, 15 steps): 1.9 min on 16 vCPUs (AMD EPYC)"}], "GGAs with dispersion forces": [{"method": "BEEF-vdW", "program": "VASP 6.6.1", "values": {"volume": 32.31, "a": 8.645, "b": 17.009, "c": 11.426}}, {"method": "optB86b-vdW", "program": "VASP 6.6.1", "values": {"volume": 28.57, "a": 8.254, "b": 16.359, "c": 11.003}}, {"method": "optB88-vdW", "program": "VASP 6.6.1", "values": {"volume": 29.26, "a": 8.328, "b": 16.475, "c": 11.089}}, {"method": "PBE+D3", "program": "our DFT code", "values": {"volume": 28.1, "a": 8.183, "b": 16.247, "c": 10.988}, "vCPU_hours": 1.6, "longest_run": "Our DFT code, PBE+D3 single point with band energies (52 atoms, 16 k-points, bands at 36 k-points): 71 s on 16 vCPUs (AMD EPYC)"}, {"method": "rev-vdW-DF2", "program": "VASP 6.6.1", "values": {"volume": 28.74, "a": 8.265, "b": 16.38, "c": 11.04}}, {"method": "revPBE+D3", "program": "our DFT code", "values": {"volume": 27.42, "a": 8.097, "b": 16.157, "c": 10.9}, "vCPU_hours": 1.5, "longest_run": "Our DFT code, revPBE+D3 single point with band energies (52 atoms, 16 k-points, bands at 54 k-points): 69 s on 16 vCPUs (AMD EPYC)"}, {"method": "rVV10", "program": "VASP 6.6.1", "values": {"volume": 29.66, "a": 8.348, "b": 16.537, "c": 11.171}}, {"method": "vdW-DF-cx", "program": "VASP 6.6.1", "values": {"volume": 28.16, "a": 8.192, "b": 16.273, "c": 10.985}}, {"method": "vdW-DF2", "program": "VASP 6.6.1", "values": {"volume": 32.87, "a": 8.662, "b": 17.099, "c": 11.542}}, {"method": "vdW-DF3-opt2", "program": "VASP 6.6.1", "values": {"volume": 28.29, "a": 8.229, "b": 16.316, "c": 10.958}}], "meta-GGAs": [{"method": "LAK", "program": "VASP 6.6.1", "values": {"volume": 31.56, "a": 8.622, "b": 17.003, "c": 11.195}}, {"method": "MS2", "program": "VASP 6.6.1", "values": {"volume": 30.12, "a": 8.447, "b": 16.643, "c": 11.142}}, {"method": "revTPSS", "program": "VASP 6.6.1", "values": {"volume": 30.09, "a": 8.414, "b": 16.601, "c": 11.203}}, {"method": "r²SCAN", "program": "our DFT code", "values": {"volume": 30.48, "a": 8.474, "b": 16.719, "c": 11.189}, "vCPU_hours": 1.5, "longest_run": "Our DFT code, r²SCAN relaxation (52 atoms, 8 k-points, 7 steps): 60 s on 16 vCPUs (AMD EPYC)"}, {"method": "r²SCAN", "program": "VASP 6.6.1", "values": {"volume": 30.48, "a": 8.482, "b": 16.718, "c": 11.178}}, {"method": "r²SCAN+D3", "program": "our DFT code", "values": {"volume": 29.03, "a": 8.327, "b": 16.494, "c": 10.99}, "vCPU_hours": 1.2, "longest_run": "Our DFT code, r²SCAN+D3 single point with band energies (52 atoms, 8 k-points, bands at 33 k-points): 68 s on 16 vCPUs (AMD EPYC)"}, {"method": "r²SCAN+D4", "program": "our DFT code", "values": {"volume": 29.45, "a": 8.37, "b": 16.554, "c": 11.052}, "vCPU_hours": 1.2, "longest_run": "Our DFT code, r²SCAN+D4 single point with band energies (52 atoms, 8 k-points, bands at 33 k-points): 55 s on 16 vCPUs (AMD EPYC)"}, {"method": "r²SCAN+rVV10", "program": "our DFT code", "values": {"volume": 28.98, "a": 8.32, "b": 16.477, "c": 10.994}, "vCPU_hours": 1.5, "longest_run": "Our DFT code, r²SCAN+rVV10 relaxation (52 atoms, 8 k-points, 7 steps): 67 s on 16 vCPUs (AMD EPYC)"}, {"method": "r²SCAN-L", "program": "VASP 6.6.1", "values": {"volume": 30.15, "a": 8.459, "b": 16.674, "c": 11.117}}, {"method": "SCAN", "program": "VASP 6.6.1", "values": {"volume": 29.88, "a": 8.39, "b": 16.604, "c": 11.152}}], "hybrid functionals": [{"method": "B3LYP", "program": "our DFT code", "caution": "Some of these results are doubtful; see the notes after them.", "values": {"volume": 35.84, "a": 9.291, "b": 17.539, "c": 11.437}, "vCPU_hours": 9.4, "longest_run": "Our DFT code, B3LYP single point with band energies (52 atoms, 4 k-points, bands at 2 k-points): 5.7 min on 32 vCPUs (Intel Xeon)"}, {"method": "HSE06", "program": "our DFT code", "values": {"volume": 31.36, "a": 8.611, "b": 16.894, "c": 11.21}, "vCPU_hours": 4.7, "longest_run": "Our DFT code, HSE06 relaxation (52 atoms, 4 k-points, 7 steps): 3.9 min on 32 vCPUs (AMD EPYC)"}, {"method": "HSE06+D3", "program": "our DFT code", "values": {"volume": 27.3, "a": 8.164, "b": 16.196, "c": 10.735}, "vCPU_hours": 5.3, "longest_run": "Our DFT code, HSE06+D3 relaxation (52 atoms, 4 k-points, 8 steps): 5.1 min on 32 vCPUs (AMD EPYC)"}, {"method": "HSEsol", "program": "our DFT code", "values": {"volume": 28.83, "a": 8.319, "b": 16.414, "c": 10.978}, "vCPU_hours": 86, "longest_run": "Our DFT code, HSEsol single point with band energies (52 atoms, 4 k-points, bands at 2 k-points): 99 min on 32 vCPUs (Intel Xeon)"}, {"method": "PBE0", "program": "our DFT code", "values": {"volume": 31.24, "a": 8.594, "b": 16.894, "c": 11.187}, "vCPU_hours": 5.4, "longest_run": "Our DFT code, PBE0 relaxation (52 atoms, 4 k-points, 7 steps): 5.8 min on 32 vCPUs (AMD EPYC)"}, {"method": "r²SCAN0", "program": "our DFT code", "values": {"volume": 30.34, "a": 8.503, "b": 16.769, "c": 11.066}, "vCPU_hours": 4.2, "longest_run": "Our DFT code, r²SCAN0 relaxation (52 atoms, 4 k-points, 7 steps): 3.4 min on 32 vCPUs (AMD EPYC)"}, {"method": "r²SCANh", "program": "our DFT code", "values": {"volume": 30.45, "a": 8.496, "b": 16.749, "c": 11.128}, "vCPU_hours": 3.1, "longest_run": "Our DFT code, r²SCANh relaxation (52 atoms, 4 k-points, 5 steps): 2.0 min on 32 vCPUs (AMD EPYC)"}]}, "without_a_value": [{"methods": ["HSE06 in VASP"], "why": "It gave no result. The cell is over our size limit for HSE06 in VASP, which counts its volume, electrons and k-points."}, {"methods": ["r²SCAN in ABINIT"], "why": "It gave no result. Our own script stopped ABINIT's run of band energies, because its log had been silent for 30 minutes. But ABINIT logs only the first k-point of such a run, so it was probably still working. That is listed as an error, though the stop was ours."}, {"methods": ["OFR2 in VASP"], "why": "Our set-up doesn't run it."}], "notes_on_the_results": {"notes_on_several_methods": [{"methods": ["BLYP", "revPBE", "RPBE", "B3LYP"], "note": "Its relaxation moved far from the starting structure, so its bonding may differ from the real crystal's."}]}}